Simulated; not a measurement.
{"formula": "Ag8Te3Se", "space_group": "P1", "property": "orbital make-up of the electronic states", "method": {"name": "r²SCAN, with Löwdin's projections of the states", "program": "our DFT code", "known_error": "In our tests on 61 crystals, our DFT code and VASP agreed within 0.05 eV on a centre and 1 point on a share nine times in ten, but another choice of orbitals often changes a share by 10 to 60% of itself, and typically moves a centre by 0.1 eV, or by 0.3 for an early metal's d and 0.7 for a metal's p."}, "notes": ["Our DFT code projects the states on free atoms' orbitals, made orthogonal by Löwdin's method, and our own script averages over energy, so counts and shares are approximate.", "A shell's centre is the mean energy of the middle 80% of its filled states, over all its element's atoms, and its marks are the means around their 10% and 90% points. Its count includes its share of the bonds, so a formally empty shell has one too.", "Energies are from the valence-band top, and states are counted down to −12 eV, or −17 for Te 5s, Te 5p and Se 4p. A shell may have gaps between its marks, so its centre is a mean and needn't be a level. Weight in a distant band can pull a mark far out, and the centre too.", "The shares of the highest filled and the lowest empty state are means over any states that are degenerate with them. Those within 0.3 eV can differ, since a flatter band nearby can outweigh that state.", "The rest of the states lies in shells that aren't named, such as most elements' outer s, or in no orbital, as between the atoms. Most metals' empty p shells aren't projected on, so their neighbours' counts and shares take in part of that weight.", "These states are calculated without spin–orbit coupling, which would split Se 4p and Te 5p.", "The remaining notes are on the crystal's structure and ground state.", "r²SCAN puts Cu's and Ag's filled d levels too high, so such a compound's gap is typically 0.6 to 1.1 eV too narrow, and can close."], "structure": {"cell": {"a": 4.668, "b": 7.346, "c": 8.222, "alpha": 84.68, "beta": 90.33, "gamma": 89.51}, "sites": [["Ag", "1a", 0, 0, 0], ["Ag", "1a", 0.014, 0.858, 0.3574], ["Ag", "1a", 0.2311, 0.6224, 0.8378], ["Ag", "1a", 0.3765, 0.5301, 0.3892], ["Ag", "1a", 0.5019, 0.8131, 0.1214], ["Ag", "1a", 0.5261, 0.9679, 0.7669], ["Ag", "1a", 0.7358, 0.2112, 0.2917], ["Ag", "1a", 0.9015, 0.2934, 0.7383], ["Te", "1a", 0.2197, 0.1632, 0.4891], ["Te", "1a", 0.4819, 0.2323, 0.9867], ["Te", "1a", 0.7181, 0.6602, 0.6319], ["Se", "1a", 0.9982, 0.6198, 0.1363]], "relaxed_in": "r²SCAN", "starting_structure": "a calculated one from the Alexandria database"}, "values": {"filled_shells": {"Ag 4d": {"electrons_per_atom": 9.9, "centre_eV": -4.32, "lower_mark_eV": -5.4, "upper_mark_eV": -3.1}, "Te 5s": {"electrons_per_atom": 1.8, "centre_eV": -11.45, "lower_mark_eV": -11.9, "upper_mark_eV": -7.2}, "Te 5p": {"electrons_per_atom": 4.7, "centre_eV": -2.82, "lower_mark_eV": -5.5, "upper_mark_eV": -0.6}, "Se 4p": {"electrons_per_atom": 4.8, "centre_eV": -3.29, "lower_mark_eV": -5.9, "upper_mark_eV": -0.9}}, "shares_within_0.3_eV_of_the_valence_band_top_percent": {"Te 5p": 61, "Ag 4d": 22, "Se 4p": 10, "Te 5s": 1, "the rest": 8}, "shares_within_0.3_eV_of_the_conduction_band_bottom_percent": {"Te 5p": 27, "Se 4p": 13, "Ag 4d": 12, "Te 5s": 10, "the rest": 38}, "shares_of_the_highest_filled_state_percent": {"Te 5p": 60, "Ag 4d": 20, "Se 4p": 13, "the rest": 6}, "shares_of_the_lowest_empty_state_percent": {"Te 5p": 29, "Ag 4d": 16, "Se 4p": 13, "Te 5s": 11, "the rest": 31}}, "ground_state": {"method": "r²SCAN", "program": "our DFT code", "energy_above_hull_meV_per_atom": 25, "magnetic_order": "none"}, "run_times": {"this_property": ["Our DFT code, r²SCAN single point with density of states (12 atoms, 96 k-points, 672-point k-mesh for the density of states): 2.2 min on 16 vCPUs (AMD EPYC)."]}}